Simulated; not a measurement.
{"formula": "Cd2Zn2TeSe3", "space_group": "C2", "property": "large polarons", "method": {"name": "r²SCAN+rVV10, by Fröhlich's model and Feynman's solution of it, from the band masses, the Born charges and the vibrations at Γ, with the response to a field in r²SCAN", "program": "dft", "known_error": "In our tests on six simple semiconductors and halides, the electrons' coupling lay within 20% of the value that follows from measurements in five (listed by Devreese, arXiv:cond-mat/0004497) and was half of it in CuCl (whose measured phonon we took from memory), and holes, edges of d or f bands and compounds of Pb, Bi or Po weren't tested."}, "notes": ["Spin–orbit coupling is left out. Where an edge is made of the levels of Te or Se, other than s levels, it can change that carrier's mass severalfold, and the other values change with the mass.", "Masses are in electron masses, at the polar phonons' energy from each band edge, and α is the Fröhlich coupling. The model leaves out short-range forces, which can trap a carrier whatever its α.", "The remaining notes are on the crystal's structure and ground state.", "The gap in r²SCAN+rVV10 is typically 20 to 30% too narrow, by our tests.", "With spin–orbit coupling a gap in r²SCAN+rVV10 is usually too narrow, so it needn't be nearer the real one than the gap without."], "caution": "Some of these results are doubtful; see the notes after them.", "structure": {"cell": {"a": 13.194, "b": 6.001, "c": 6.009, "beta": 116.52}, "sites": [["Cd", "4c", 0.1294, 0, 0.869], ["Zn", "4c", 0.1299, 0.5229, 0.3917], ["Te", "2a", 0, 0.2897, 0], ["Se", "2b", 0, 0.7364, 0.5], ["Se", "4c", 0.2499, 0.2645, 0.7224]], "relaxed_in": "r²SCAN+rVV10", "starting_structure": "a calculated one from the Open Quantum Materials Database"}, "values": {"electron_frohlich_coupling": 0.346, "electron_polaron_binding_meV": 9.1, "electron_polaron_mass_m_e": 0.11, "hole_frohlich_coupling": 0.756, "hole_polaron_binding_meV": 20, "hole_polaron_mass_m_e": 0.51, "mean_longitudinal_polar_phonon_meV": 26}, "ground_state": {"method": "r²SCAN+rVV10", "program": "dft", "energy_above_hull_meV_per_atom": 25, "magnetic_order": "none"}, "notes_on_the_results": {"notes": ["ε∞ is 6.86 and ε₀ is 10.1, and 1/ε∞ − 1/ε₀, as a mean over directions, is 0.0466. The longitudinal polar modes that screen most lie between 23 and 29 meV.", "Electrons, at Γ: the conductivity mass is 0.11, and α uses ⟨√m⟩² = 0.10. Summed over the polar modes, α is 0.35, and with a mean phonon of 26 meV the length √(ħ/2mω) is 37.3 Å. The polaron is bound by 9.1 meV, and its mass is 0.11.", "Holes, at Γ: the conductivity mass is 0.42, and α uses ⟨√m⟩² = 0.50. Summed over the polar modes, α is 0.76, and with a mean phonon of 26 meV the length √(ħ/2mω) is 17.2 Å. The polaron is bound by 19.9 meV, and its mass is 0.51. With the band's anisotropy, the coupling adds to the polaron's mass, to first order, as α = 1.05 would in a round band. By direction and band, the masses run from about 0.088 to 2.7 or more, so one mass stands for them only roughly.", "Each band within 0.12 eV of an edge is calculated out to 0.4 Å⁻¹ from it, and interpolated smoothly between the calculated directions. The conductivity mass is from the carriers' mean squared speed in those bands, by Boltzmann's weights. Their kT is set to two fifths of the phonons' energy, so that a parabolic band's current would be carried at that energy.", "For the coupling and the range of masses, a band is taken as a parabola in each direction, which understates α and the polaron's mass where it flattens further out. Where it doesn't reach the phonons' energy, the parabola is fitted where it comes nearest to that, and is rough. In the coupling, a split-off band counts by its Boltzmann factor at 300 K, or is left out if it's over 0.04 eV away and flat in some direction. A polaron's mass is the conductivity mass times the factor that Feynman's whole solution gives for the ellipsoid that best fits its band.", "With so narrow a calculated gap, ε∞ and a light band's mass can be far off, and the polarons' values with them."]}, "run_times": {"this_property": ["r²SCAN+rVV10 finite-difference Γ-point phonons with their ground state (8 atoms, 120 k-points): 8 s on one H100 GPU.", "r²SCAN DFPT permittivity and Born charges with their ground state (8 atoms, 120 k-points, 8×8×8 k-mesh for the density and further k-points of its own for the field's response): 3.5 min on 16 vCPUs (Intel Xeon).", "r²SCAN+rVV10 single point with band energies, 2 runs (8 atoms, 48 k-points): 29 s (bands at 105 k-points) and 37 s (bands at 169 k-points) on 4 vCPUs (Intel Xeon).", "Together these used 60 vCPU-minutes and 8 s of an H100."]}}